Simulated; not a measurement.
{"formula": "Cs3Ag2InF9", "space_group": "P-3m1", "property": "magnetic ordering temperature, exchange couplings and magnons", "method": {"name": "r²SCAN linear response, with a classical Monte Carlo", "program": "The DFT code and UppASD 6.0.2"}, "notes": ["These values belong to the calculated collinear order, which may well not be the real one, and another order would have others.", "The spins are turned slightly, with all the electrons free to relax, and the energy is mapped on E = −Σ J e·e over pairs of unit vectors, so a positive J favours parallel spins.", "The Curie–Weiss temperature is much rougher than an ordering temperature, and can have the wrong sign where couplings compete.", "A coupling's neighbours are the number of such pairs that an atom of its first site has, on average.", "The remaining notes are on the crystal's structure and ground state.", "Without a U, r²SCAN can turn an insulating oxide or halide with moments into a metal.", "r²SCAN can give a metal moments that are too large, or that the real one lacks, and can choose the wrong order."], "caution": "Some of these results are doubtful; see the notes after them.", "structure": {"cell": {"a": 6.334, "c": 7.808}, "sites": [["Cs", "1a", 0, 0, 0], ["Cs", "2d", "1/3", "2/3", 0.3177], ["Ag", "2d", "1/3", "2/3", 0.8331], ["In", "1b", 0, 0, 0.5], ["F", "3e", 0.5, 0, 0], ["F", "6i", 0.156, 0.844, 0.6532]], "relaxed_in": "r²SCAN", "starting_structure": "a calculated one from the Alexandria database"}, "values": {"curie_temperature_K": 143, "mean_field_temperature_K": 355, "curie_weiss_temperature_K": 355, "model_keeps_the_order": true, "magnon_bandwidth_meV": 792, "mean_spins_with_what_they_induce_μB": {"Ag": 0.5}, "chief_couplings": [{"pair": "Ag–Ag", "distance_Å": 4.49, "neighbours": 3, "J_meV": 32.9}, {"pair": "Ag–Ag", "distance_Å": 6.33, "neighbours": 6, "J_meV": -1.0}, {"pair": "Ag–Ag", "distance_Å": 6.36, "neighbours": 3, "J_meV": 0.6}]}, "ground_state": {"method": "r²SCAN", "program": "dft", "energy_above_hull_meV_per_atom": 14, "magnetic_order": "ferromagnetic", "kind_of_order_is_decided_in_this_method": false}, "notes_on_the_results": {"notes": ["An oxide or a halide without a gap is often a false metal, whose couplings can be far from the real crystal's.", "In this calculation it is a metal. Divalent silver is like divalent copper, for which KCuF₃ came out over four times too warm, and it has hardly been tested here.", "All of one atom's couplings add up to: Ag +91.7 meV. The model fades them out between 12 and 24 Å, and each sum is of the faded ones, though the chief couplings are given whole.", "In the model this order is stable against every small turn, so no spiral, canting or other order lies lower.", "Moments this small change their size as they turn, which the model leaves out, so the temperatures may be wrong by a factor of two or more.", "The magnons are from linear spin-wave theory without anisotropy, and the stiffness D of ħω = Dq² is 411 meV Å², the geometric mean of three principal values that run from 74 to 970. That is an exchange stiffness A of 0.61 pJ/m. But the long waves depend too much on distant couplings for that to be given as a value. The higher magnons would be broadened by the electrons' spin flips. The model holds these small moments at a fixed size, so its magnons may be far off.", "The response is on a k-mesh of 448 points, with a smearing of 0.1 eV.", "A metal's distant couplings converge slowly. In our test on 142 metals of up to 16 atoms, by the force theorem, a k-mesh 1.5 times as fine, with the couplings faded out by 36 Å, changed the mean-field temperature by a median 1%. It changed those stiffnesses and magnon speeds that we would give as values by a median 3%, and one in ten by over 14%, and it reversed the order's stability against small turns in 9 of the metals.", "The remaining notes are on the crystal's structure and ground state.", "The magnetic order is undecided, since the lowest states are too close to rank with confidence.", "The Ag ions lie on a symmetry axis and, by a rough count from the net moment, may have their d level partly filled, and no run started from a Jahn–Teller distortion that alternates from ion to ion. So r²SCAN could have missed a gap that needs such a distortion, or an order of the orbitals or charges.", "The ground state's Fermi level lies about 0.2 eV below a gap of about 2.5 eV, with 1 hole between them for every 15 atoms."]}, "run_times": {"this_property": ["r²SCAN single point (15 atoms, 72 k-points, spin-polarised, light settings): 20 s on 4 vCPUs (Intel Xeon).", "r²SCAN single point with exchange couplings (15 atoms, 448 k-points, spin-polarised): 13 min on 8 vCPUs (Intel Xeon).", "UppASD, classical Heisenberg Monte Carlo temperature scan with the model's ground state and spin waves (2 spins and 411 couplings per cell, supercells of some thousands of spins): 3.1 min on 2 vCPUs (AMD EPYC).", "Together these used 1.8 vCPU-hours."]}}